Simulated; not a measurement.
{"formula": "Mg2Ag6Sn", "space_group": "C2/m", "property": "Mössbauer parameters", "of": {"nucleus": "119Sn"}, "method": {"name": "r²SCAN", "program": "dft", "known_error": "In our tests its isomer shifts missed 27 measured ones by 0.12 mm/s on average, and its splittings were typically a quarter off, and too large for tin(II)."}, "notes": ["The parameters are for atoms at rest. Velocities are for the γ ray of 23.87 keV. The splitting has the sign of eQVzz, for the excited level's tabulated quadrupole moment Q of −132 mb (Stone, IAEA, INDC(NDS)-0833, 2021).", "The isomer shift is against CaSnO₃ or SnO₂, from the density at the nucleus by a straight line that is fitted to the measured shifts of 27 sites. How well it ranks similar crystals hasn't been tested.", "Spin–orbit coupling is left out, which can move the gradients at and beside Sn. In our tests it moved some heavy elements' by next to nothing, and Bi's in Bi₂Se₃ by over half.", "The remaining notes are on the crystal's structure and ground state.", "r²SCAN puts grey tin, the reference for Sn, about 0.1 eV per atom too far below white tin, the metal (against the real difference in Mehl et al., arXiv:2010.07168). So a metal's formation energy can be about 0.1 eV too high for each Sn atom, as our fit to measured intermetallics also finds, with a wide scatter. That changes its energy above the hull only where elemental Sn is a competing phase."], "structure": {"cell": {"a": 9.121, "b": 4.266, "c": 8.843, "beta": 107.62}, "sites": [["Mg", "4i", 0.3279, 0, 0.7626], ["Ag", "4i", 0.0008, 0, 0.3386], ["Ag", "4i", 0.3335, 0, 0.1181], ["Ag", "4i", 0.3347, 0, 0.4456], ["Sn", "2a", 0, 0, 0]], "relaxed_in": "r²SCAN", "starting_structure": "a calculated one from the Alexandria database"}, "values": {"sites": {"Sn": {"isomer_shift_mm_per_s": 1.99, "quadrupole_splitting_mm_per_s": -0.59, "Vzz_1e21_V_per_m2": 6.86, "asymmetry": 0.44, "Vzz_axis": "at 69° to its shortest bond (to Ag)"}}}, "ground_state": {"method": "r²SCAN", "program": "dft", "energy_above_hull_meV_per_atom": 18, "magnetic_order": "none"}, "notes_on_the_results": {"notes": ["By Löwdin's projections, Sn's valence shell holds 1.70 s and 3.73 p electrons, of which the p orbital along the axis of Vzz holds 1.18 electrons, and the two across it 1.28 each on average. These counts move charge from anions to cations, so they compare only between sites with like neighbours, and to about 0.03 electron. In our tests an imbalance of under 0.2 electron followed the gradient poorly. In a few test crystals an s electron was worth about +3.6 mm/s of shift, and a p electron −0.4."]}, "run_times": {"this_property": ["r²SCAN single point with electric field gradients, 2 runs (9 atoms): 23 s (1,152 k-points) and 40 s (2,560 k-points) on 16 vCPUs (AMD EPYC).", "r²SCAN single point (9 atoms, 576 k-points): 17 s on 16 vCPUs (AMD EPYC).", "Together these used 21 vCPU-minutes."]}}